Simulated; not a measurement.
{"formula": "BiVO4", "space_group": "I4_1/a", "property": "point defect", "of": {"defect": "V vacancy"}, "method": {"name": "r²SCAN supercell at one k-point, searched from several starting structures in PBEsol, corrected for its size, and set against HSE06's band edges", "program": "VASP 6.6.1, with our DFT code for the band edges and the permittivity, and pydefect 0.10.1 for the correction", "known_error": "This sort of defect wasn't checked systematically, but donors' levels deeper than 0.1 eV were 0.4 eV from measured ones on average, and anion vacancies' 0.6 eV; formation energies were 0.5 eV off for Schottky and Frenkel pairs, nearly all in halides, and a like calculation of neutral oxygen vacancies was 0.8 eV off."}, "notes": ["Charges from +3 to −5 were calculated, in a supercell of 60 atoms whose images lie 10.0 Å apart. There, at one mean-value k-point, away from Γ, VASP relaxed 54 defect structures with PBEsol, and then, with r²SCAN, the best at each charge that the defect held. A relaxation stops, often at its first step in the second functional, once it is predicted to gain under 4 meV more in the first or 8 meV in the second, and that gain is counted. One that runs out of steps may have up to 50 meV left. The size correction (after Kumagai and Oba) uses a static permittivity of 67 to 90 by axis.", "Each charge's spin was chosen at a k-point that splits degenerate levels, and in PBEsol unless another came close there, so a higher one may be the true one. Only the nearest neighbours are listed, so longer bonds may be left out. In such a compound of Bi and V, HSE06's gap may be too wide as well as too narrow, and the levels' depths err with it. The edges' error also passes into the formation energies of charged states, and of those with a shallow or localised carrier.", "The remaining notes are on the crystal's structure and ground state.", "With spin–orbit coupling a gap in r²SCAN is usually too narrow, so it needn't be nearer the real one than the gap without."], "caution": "Some of these results are doubtful; see the notes after them.", "structure": {"origin_choice": 2, "cell": {"a": 5.121, "c": 11.621}, "sites": [["Bi", "4a", 0, 0.25, 0.125], ["V", "4b", 0, 0.25, 0.625], ["O", "16f", 0.1391, 0.0011, 0.7037]], "relaxed_in": "r²SCAN", "starting_structure": "a measured one from the Crystallography Open Database"}, "values": {"host_band_gap_eV": 3.29, "stable_charges": null, "transition_levels": [{"charges": "+3/+2", "above_valence_band_eV": null, "below_conduction_band_eV": null}, {"charges": "+2/-1", "above_valence_band_eV": 1.27, "below_conduction_band_eV": 2.01}, {"charges": "-1/-5", "above_valence_band_eV": null, "below_conduction_band_eV": null}], "formation_energy_with_fermi_level_at_valence_band_top_eV": {"+3": null, "+2": 2.69, "+1": 4.02, "0": 5.26, "-1": 6.52, "-2": 8.32, "-3": null, "-5": null}, "formation_energy_with_fermi_level_in_mid_gap_eV": null, "growth_for_these_energies": {"favours_the_defect": "most", "chemical_potentials_from_elements_at_0_K_eV": {"V": -6.66}, "in_equilibrium_with": ["O₂ gas at 1000 K and 1 bar", "solid Bi₄V₂O₁₁ from the Materials Project"]}, "opposite_growth": {"chemical_potentials_from_elements_at_0_K_eV": {"V": -3.2}, "in_equilibrium_with": ["elemental Bi", "solid V₅O₉"], "adds_to_formation_energy_eV": 3.46}, "unpaired_electrons": {"+3": 0, "+2": 1, "-1": 2, "-5": 0}, "capture_of_a_carrier": {"charge_before": -2, "captures": "hole", "zero_phonon_line_eV": 1.8, "relaxation_energy_eV": null, "mean_phonon_energy_meV": null, "huang_rhys_factor": null, "classical_barrier_to_nonradiative_capture_eV": null, "emission_peak_if_radiative_eV": null, "emission_width_at_300_K_eV": null}}, "ground_state": {"method": "r²SCAN", "program": "our DFT code", "energy_above_hull_meV_per_atom": 0, "magnetic_order": "none"}, "notes_on_the_results": {"notes": ["Aligned by the mean electrostatic potential, HSE06's valence-band top lies 0.46 eV below r²SCAN's, and its conduction-band bottom 0.42 eV above r²SCAN's, whose gap is 2.41 eV with the supercell's settings. These values leave out spin–orbit coupling, which narrows the ground state's gap by 0.14 eV. Unless it is said below, a deep level stays put while those edges move, so its depth changes by that edge's shift.", "The level (+2/−1) takes more than one electron at once, but there the charge +1 lies 0.05 eV higher and 0 lies 0.02 eV higher, so near that a negative U isn't shown. A charge between −1 and −5 may be stable too.", "At a charge of −5, its 4 nearest O (at first 1.72 Å away) move about 0.3 Å outwards. At a charge of −1, with two unpaired electrons and 92% of the atoms' spin on two O, one O atom nearby moves 1.1 Å towards the site, and then has 1 O at 1.22 Å. At a charge of +2, with one unpaired electron and 90% of the atoms' spin on four O, one O atom nearby moves 2.0 Å, into the empty site, and then has 1 O at 1.29 Å, while one other O atom moves 1.5 Å, and 4 atoms have between them formed 2 O–O bonds of 1.29 Å. At a charge of +3, one O atom nearby moves 2.1 Å, into the empty site, and then has 1 O at 1.27 Å, while one other O atom moves 1.6 Å, and 4 atoms have between them formed 2 O–O bonds of 1.27 Å.", "At a charge of +1 it or the atoms near it can rearrange, but the best such structure that was found seems to miss being stable by 0.05 eV (which isn't settled) where it comes nearest: one O atom nearby moves 1.5 Å towards the site, and then has 2 O at 1.41 to 1.44 Å, while one other O atom moves 1.4 Å towards the site, and 4 atoms have between them formed 3 O–O bonds of 1.41 to 1.44 Å.", "At a charge of −2 the defect can capture a hole from the valence-band top, which frees 1.80 eV. The energy that the atoms then give to phonons is uncertain, since before they move the captured carrier may lie partly in a band, so it isn't given, and nor is what follows from it. Any error in HSE06's gap passes into these energies. This capture is at the level (−1/−2), 1.80 eV above the valence-band top and 1.49 eV below the conduction-band bottom. That isn't among the levels above, since the state at a charge of −2 seems to miss being stable by 0.33 eV (which isn't settled) where it comes nearest. In that state, with one unpaired electron and 92% of the atoms' spin on two O, one O atom nearby moves 1.2 Å, and then has 1 O at 1.33 Å.", "At a charge of −3 or above, the vacancy's holes can bond the anions around it in many ways. So further starting structures brought those anions together, or moved one towards the empty site. The most promising new structures, if any, were also relaxed in r²SCAN, and count where it finds them clearly lower. A still lower one isn't ruled out. At a charge of −5 the correction for the cell's size is 0.5 eV. It takes the charge as a point, and hasn't been tested here at so high a charge, so what rests on that state is less sure than usual. Not every starting structure settled in the search for a distortion that traps a hole at a charge of −5, so a lower state at a charge of −4 may have been missed.", "Where this defect's charge is +3, +2, +1, −2 or −3, an atom has left its site, or a carrier lies some way off, so the defect has no clear centre. The size correction's point charge is then put at whichever of several places, among the defect's parts, makes the correction largest. One point charge describes so extended a defect only roughly, so those energies and their levels are less sure.", "This method gives each carrier all of its band edge's move from r²SCAN to HSE06, or none of it, though a carrier may really take a part. Carriers that several atoms near the defect share are given none, which may leave the calculated state too low at a charge of +3. Carriers in a wide orbital are given all of it, which raises the calculated state by 0.5 eV at a charge of −4, and may be too much. So the energy at a charge of +3 or −4 turns on that, and isn't settled. That leaves the list of stable charges and the level (+3/+2) unsettled.", "These further numbers aren't settled. At a charge of −4 the search for a trapped hole found one that is bound, but without the hole that structure relaxes in PBEsol to 0.14 eV below the counted one at −5.", "A separate search, for the crystal's doping limits, found this defect lower, with a formation energy at the valence-band top of 15.05 eV at a charge of −6. So which charges are stable isn't settled, nor is any level or energy that this undercuts.", "These numbers aren't settled, and are only for information. The charges that came out stable are +3, +2, −1 and −5. Counted from the valence-band top, the runs put the level (+3/+2) at 0.66 eV.", "O₂ is taken as no richer than at 1000 K and 1 bar, and all else is at 0 K. With the Fermi level near enough to the conduction-band bottom its energy is below zero, so it would form until it had pushed the Fermi level back.", "Separate calculations, on this crystal or similar ones, suggest that, at a charge of −3 or −4, the vacancy may have a lower structure than this search found, in which an atom of another element has left its own site for the empty one. So the values that this is estimated to change most aren't given, and others may be off by some tenths of an eV. The other values and notes are for the structures that were found, which may persist behind a barrier that wasn't calculated.", "At one or more charges, the potentials at the distant atoms, on which the correction for the supercell's size is aligned, disagree among themselves. So that correction is unusually uncertain there, and the values that it's likeliest to spoil aren't given.", "The remaining notes are on the crystal's structure and ground state.", "The crystal's relaxation began in space group C2/c with 12 atoms in the primitive cell, and ended within 0.03 Å of the higher symmetry of space group I4_1/a.", "Without spin–orbit coupling, a wide gap in r²SCAN of an oxide of Bi is typically within about 10% of the measured edge of absorption."]}, "run_times": {"this_property": ["Our DFT code, r²SCAN single point (12 atoms, 75 k-points): 6 s on 4 vCPUs (AMD EPYC).", "Our DFT code, HSE06 single point with band energies (12 atoms, 75 k-points, bands at 5 k-points): 73 s on 16 vCPUs (AMD EPYC).", "Our DFT code, r²SCAN single point with band energies (12 atoms, 128 k-points, bands at 4 k-points): 7 s on 4 vCPUs (AMD EPYC).", "Our DFT code, r²SCAN DFPT Γ-point phonons, permittivity and Born charges with their ground state (12 atoms, 128 k-points, further k-points of its own for the field's response): 29 s on 16 vCPUs (AMD EPYC).", "Our DFT code, r²SCAN DFPT Γ-point phonons with their ground state (12 atoms, 432 k-points): 52 s on 16 vCPUs (Intel Xeon).", "pydefect, finite-size charge corrections, 65 runs: 2 to 4 s each on 4 vCPUs, summing to 2.6 min.", "Its runs, timed or not, include those on the perfect crystal, and any on an element, but not those behind its hull of competing phases."]}}